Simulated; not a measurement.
{"formula": "MgPaF6", "space_group": "I4/m", "property": "relaxed structure and formation energy", "method": {"name": "r²SCAN", "program": "dft", "known_error": "On compounds of Pa to Cm in our tests, with or without rVV10, it missed over 50 measured formation enthalpies by 0.07 to 0.08 eV per atom and 147 volumes by 2.2% on average. Its competing phases and elements may have used any of our builds. Put on one zero, their energies agreed within 0.13 meV per atom in nine of ten, but about one magnetic run in fifty ended in another state."}, "notes": ["A learned potential took the relaxation's first steps, and DFT finished it. No distortion of lower symmetry was looked for, except any that an order of spins or orbitals brings, so the crystal may be unstable against one.", "The values with spin–orbit coupling rest on a further run, with no atom moved and the spins started along c. All the others leave it out. With Pa to Cm we haven't tested the coupling's effect on the formation energy against measurement, and it can differ much between functionals and between programs.", "The hull is built from a list of measured and predicted phases of these elements, in the same method. Most of those were relaxed by a learned potential and then loosely by DFT, which in a few left the potential's cell as it was.", "In our tests the cohesive energies of Th to Cm missed by up to 1 eV per atom.", "A label such as F1 counts that element's sites, in the structure's order.", "The formation energy is relative to hcp Mg, tetragonal Pa and F₂ molecules.", "Few compounds of Pa have been made, so a missing competing phase is likelier than usual.", "A partly filled 5f shell has several states in r²SCAN, and a calculation can end in one that is up to 0.1 eV per atom above the lowest, with another gap and another ranking of the magnetic orders.", "The moments on protactinium are the spins alone, without the orbital moment, which opposes the spin and is usually as large or larger. The real moments on protactinium, and their order, may be quite different, or they may vanish.", "Protactinium has no stable isotope, so this crystal is radioactive.", "With spin–orbit coupling a gap in r²SCAN is usually too narrow, so it needn't be nearer the real one than the gap without.", "r²SCAN can choose the wrong magnetic order, or give one to a crystal that really has none."], "caution": "Some of these results are doubtful; see the notes after them.", "values": {"formation_energy_eV_per_atom": -3.993, "energy_above_hull_meV_per_atom": 32, "cohesive_energy_eV_per_atom": 5.66, "band_gap_eV": 1.82, "gap_is_direct": true, "least_direct_gap_eV": 1.82, "density_g_per_cm3": 4.29, "volume_Å3_per_atom": 17.86, "magnetic_order": "ferromagnetic", "kind_of_order_is_decided_in_this_method": false, "net_moment_μB_per_formula_unit": 1.0, "formation_energy_with_spin_orbit_eV_per_atom": -3.992, "band_gap_with_spin_orbit_eV": 1.53, "dimensions_of_bonding": 3, "is_polar": false, "nearest_neighbours_Å": {"Mg–F": 1.98, "Pa–F": 2.2}, "neighbours": {"Mg": "6 F at 1.98 Å [MgF₆ octahedron]", "Pa": "6 F at 2.20 Å [PaF₆ octahedron]", "F1": "1 Mg at 1.98 Å and 1 Pa at 2.20 Å", "F2": "1 Mg at 1.98 Å and 1 Pa at 2.20 Å"}, "lowest_mixture_of_other_formulas": [{"formula": "PaF4", "space_group": "P2_1/c", "share_of_atoms": 0.625, "formation_energy_eV_per_atom": -4.138, "structure_is_by_analogy": true}, {"formula": "MgF2", "space_group": "P4_2/mnm", "share_of_atoms": 0.375, "formation_energy_eV_per_atom": -3.835, "structure_is_from": "the Materials Project"}], "energy_above_that_mixture_meV_per_atom": 32}, "structure": {"cell": {"a": 5.844, "c": 8.366}, "sites": [["Mg", "2a", 0, 0, 0], ["Pa", "2b", 0, 0, 0.5], ["F", "4e", 0, 0, 0.2369], ["F", "8h", 0.1974, 0.2757, 0]], "relaxed_in": "r²SCAN", "before_relaxation": {"source": "a calculated one, made by putting other elements into a structure from the Materials Project or the Crystallography Open Database and relaxing it with the learned potential PET-OMat", "space_group": "I4/m", "cell": {"a": 5.965, "c": 8.441}, "sites": [["Mg", "2a", 0, 0, 0], ["Pa", "2b", 0, 0, 0.5], ["F", "4e", 0, 0, 0.2384], ["F", "8h", 0.2282, 0.2486, 0]]}}, "notes_on_the_results": {"notes": ["The lowest orders that were compared lie within 1 meV per magnetic atom of each other, so in this method the crystal would order only below about 10 K, if at all, unless other pairs of spins couple more strongly.", "Through its 6 F, Mg shares corners with 6 Pa. Through its 6 F, Pa shares corners with 6 Mg.", "Another structure of this formula, one from OQMD in space group Fm-3m, lies 1 meV per atom above the crystal, which counts as a tie, and its volume is about 2% larger.", "The magnetic order is undecided, since the lowest states are too close to rank with confidence.", "The band gap is direct, at the zone-boundary point k = (0.5, 0, 0.5). Both edges of the gap belong to the majority spin. The valence bands are as high at the zone-boundary point k = (0.5, 0.5, 0), to within 0.01 eV. r²SCAN puts the filled 5f levels of protactinium too high and the empty ones too low, so the real gap may be much wider than r²SCAN's, as it was by 1.5 to 2 eV in our tests of three dioxides. Here k is in the reciprocal axes of the conventional cell."]}, "run_times": {"relaxation_and_ground_state": ["r²SCAN single point, 8 runs: from 7 s (8 atoms, 4×4×4 k-mesh, spin-polarised) to 43 s (8 atoms, 300 k-points, spin-polarised) on 4 vCPUs, summing to 2.0 min.", "r²SCAN single point (16 atoms, 216 k-points, spin-polarised): 15 s on 16 vCPUs (AMD EPYC).", "r²SCAN relaxation (8 atoms, 4×4×4 k-mesh, spin-polarised, 9 steps): 26 s on 4 vCPUs (AMD EPYC).", "r²SCAN single point with band energies, 4 runs (8 atoms, spin-polarised): from 17 s (432 k-points, bands at 43 k-points) to 48 s (432 k-points, bands at 77 k-points) on 4 vCPUs, summing to 1.8 min.", "r²SCAN+SOC single point with band energies, 2 runs (8 atoms, 4×4×4 k-mesh): 27 s (bands at 11 k-points) and 28 s (with a search for the band edges over many further k-points) on 4 vCPUs (Intel Xeon Platinum 8488C).", "Together these used 24 vCPU-minutes."]}}